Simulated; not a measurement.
{"formula": "Tl2S", "space_group": "R3", "property": "relaxed structure and ground state", "method": {"name": "r²SCAN+D4", "program": "dft", "in_general": "The crystal is relaxed with density functional theory in a plane-wave PAW code, using r²SCAN+D4, with spin. That is r²SCAN, a meta-GGA functional, with the D4 correction for dispersion forces. DFT starts from a learned potential's guess (PET-MAD or PET-OMat) where that lies near the starting structure, and from the starting structure too where the guess goes far. A few collinear magnetic orders are tried wherever a moment survives, and the relaxation keeps the starting symmetry unless such an order lowers it. All this is at 0 K, for perfectly ordered crystals, without zero-point energy, spin–orbit coupling or a Hubbard U. D4 adds an attraction between pairs of atoms, whose strength goes by their elements, their numbers of neighbours and their estimated charges, and a term for triples. For many elements the pairs' strength can change abruptly with the number of neighbours, which put steps of up to 40 meV per atom in the energies of their measured crystals as we scaled the cells. Such steps turned up with Be, Na, Mg, K, Ca, Cr, Mn, Fe, Co, Ni, Rb, Sr, Tc, Ru, Pd, In, Sn, Cs, Ba, Eu, Re, Os, Tl and Pb, though seldom with some of them. Smaller ones, of up to about 7 meV per atom, also turned up with some of the other elements, most often Mo and W.", "caveats": ["Spin–orbit coupling, which is left out, may narrow this gap. In our tests on 202 insulators with thallium, pooled over methods from PBE and r²SCAN to hybrids and G₀W₀, it took 0.15 eV off the gap in the median, and up to 1.0."]}, "notes": ["The dispersion term of r²SCAN+D4 can change abruptly with an atom's number of neighbours. As we scaled measured crystals' cells, this put steps of up to 13 meV per atom in the energies of some with Tl. We didn't check this crystal or its elements' references for such a step. One could make its cell and energy wrong."], "values": {"volume_Å3_per_atom": 29.61, "density_g_per_cm3": 8.24, "formation_energy_eV_per_atom": -0.435, "band_gap_eV": 1.14, "least_direct_gap_eV": 1.33, "magnetic_order": "none"}, "structure": {"cell": {"a": 12.263, "c": 18.413}, "sites": [["Tl", "9b", 0.0787, 0.8752, 0], ["Tl", "9b", 0.0944, 0.5627, 0.9813], ["Tl", "9b", 0.0948, 0.567, 0.3127], ["Tl", "9b", 0.1982, 0.4258, 0.8465], ["Tl", "9b", 0.2052, 0.0802, 0.8275], ["Tl", "9b", 0.2062, 0.0829, 0.4941], ["S", "3a", 0, 0, 0.1106], ["S", "3a", 0, 0, 0.386], ["S", "3a", 0, 0, 0.7188], ["S", "9b", 0.002, 0.6613, 0.102], ["S", "9b", 0.0057, 0.3401, 0.7248]], "relaxed_in": "r²SCAN+D4", "starting_structure": "a measured one from the Crystallography Open Database", "before_relaxation": {"space_group": "R3", "cell": {"a": 12.15, "c": 18.19}, "sites": [["Tl", "9b", 0.0773, 0.8743, 0], ["Tl", "9b", 0.0935, 0.562, 0.9812], ["Tl", "9b", 0.0948, 0.5679, 0.3122], ["Tl", "9b", 0.1986, 0.426, 0.8494], ["Tl", "9b", 0.2045, 0.0791, 0.8298], ["Tl", "9b", 0.2066, 0.0821, 0.496], ["S", "3a", 0, 0, 0.1146], ["S", "3a", 0, 0, 0.3859], ["S", "3a", 0, 0, 0.7187], ["S", "9b", 0.0025, 0.663, 0.105], ["S", "9b", 0.0099, 0.3425, 0.7248]]}}, "measured": ["Measured at an unlisted temperature: a = 12.150 Å and c = 18.190 Å (Giester et al., Journal of Solid State Chemistry, 2002; COD 9012277). The relaxed volume is 3.1% larger. In the measured cell, the relaxed fractional coordinates put every atom within 0.06 Å of its measured place."], "notes_on_the_results": {"notes": ["Relaxed Tl₂S: space group R3, 27 atoms in the primitive cell, 29.61 Å³ per atom, 8.24 g/cm³", "Neighbours: Tl1, Tl5 and Tl6 have 3 S at 2.84 to 2.98 Å and 7 Tl at 3.57 to 3.95 Å. Tl2 and Tl4 have 3 S at 2.86 to 3.04 Å and 4 Tl at 3.56 to 3.71 Å. Tl3 has 3 S (1 at 2.88, 1 at 2.89 and 1 at 3.08 Å) and 5 Tl at 3.57 to 3.71 Å. S1, S2, S3, S4 and S5 have 6 Tl at 2.84 to 3.08 Å [STl₆ octahedron, angles 72 to 109°].", "The strongest bonds, judged by their lengths, form layers, and the shortest contact between those is Tl–Tl at 3.56 Å.", "DFT ends in this structure both from the starting structure and from a learned potential's guess.", "Formation energy: −0.435 eV per atom, from hcp Tl (space group P6_3/mmc) and orthorhombic S₈ (space group Fddd).", "Magnetism: no moments survive from a start with parallel spins.", "Band gap (r²SCAN+D4): 1.14 eV, indirect, from Γ to the zone-boundary point k = (0, 0.5, 1). The least direct gap is 1.33 eV, at a point near k = (0.1, 0.17, 0.4). Spin–orbit coupling, which is left out, may narrow this gap. In our tests on 202 insulators with thallium, pooled over methods from PBE and r²SCAN to hybrids and G₀W₀, it took 0.15 eV off the gap in the median, and up to 1.0. Here k is in the reciprocal axes of the conventional cell."]}, "run_times": {"this_calculation": ["The learned potential PET-MAD, first guess at the structure, which DFT may not use (27 atoms): 13 s on 4 vCPUs (AMD EPYC).", "r²SCAN+D4 single point, 2 runs (27 atoms, 3×3×3 k-mesh, spin-polarised): 10 to 19 s each on 16 vCPUs (AMD EPYC).", "r²SCAN+D4 relaxation, 3 runs (27 atoms): from 12 s (3×3×3 k-mesh, 5 steps) to 39 s (50 k-points, 5 steps) on 16 vCPUs (AMD EPYC), summing to 69 s.", "r²SCAN+D4 single point with band energies, 4 runs (27 atoms, 3×3×3 k-mesh): from 16 s (bands at 19 k-points) to 45 s (bands at 38 k-points) on 16 vCPUs, summing to 1.8 min.", "Together these used 56 vCPU-minutes."]}}